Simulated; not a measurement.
{"formula": "BiSe2", "space_group": "C2/m", "property": "point defect", "of": {"defect": "Se vacancy", "site": ["Se", "4i", 0.4152, 0, 0.4567]}, "method": {"name": "r²SCAN+rVV10 supercell at one k-point, searched from several starting structures in PBEsol, corrected for its size, and set against HSE06's band edges", "program": "VASP 6.6.1, with our DFT code for the band edges and the permittivity, and pydefect 0.10.1 for the correction", "known_error": "Seven anion vacancies' levels were 0.6 eV from measured ones on average; formation energies were 0.5 eV off for Schottky and Frenkel pairs, nearly all in halides, and a like calculation of neutral oxygen vacancies was 0.8 eV off."}, "notes": ["Charges from +2 to −2 were calculated, in a supercell of 48 atoms whose images lie 10.4 Å apart. There, at one mean-value k-point, away from Γ, VASP relaxed 15 defect structures with PBEsol, and then, with r²SCAN+rVV10, the best at each charge that the defect held. A relaxation stops, often at its first step in the second functional, once it is predicted to gain under 4 meV more in the first or 8 meV in the second, and that gain is counted. One that runs out of steps may have up to 50 meV left. The size correction (after Kumagai and Oba) uses a static permittivity of 17 to 108 by axis. Of three sites it is on the one that is lowest at a charge of 0, by 0.00 and 0.82 eV in PBEsol. Its other charges were started only there, and on another site its levels may differ. Of the four sites that Se has, only three were calculated.", "The remaining notes are on the crystal's structure and ground state.", "The ground state's two gaps alone don't show whether spin–orbit coupling has inverted the bands.", "Without spin–orbit coupling, the gap in r²SCAN+rVV10 of a compound of Pb, Bi or Po can be far wider than the real one, as it is in PbTe and Bi₂Te₃.", "With spin–orbit coupling a gap in r²SCAN+rVV10 is usually too narrow, unless the bands are inverted, so it needn't be nearer the real one than the gap without."], "caution": "Some of these results are doubtful; see the notes after them.", "structure": {"cell": {"a": 16.75, "b": 4.163, "c": 12.066, "beta": 127.47}, "sites": [["Bi", "4i", 0.1102, 0, 0.394], ["Bi", "4i", 0.1987, 0, 0.0944], ["Se", "4i", 0.1552, 0, 0.8367], ["Se", "4i", 0.2895, 0, 0.6558], ["Se", "4i", 0.4152, 0, 0.4567], ["Se", "4i", 0.4636, 0, 0.0592]], "relaxed_in": "r²SCAN+rVV10", "starting_structure": "a calculated one from the Materials Project"}, "values": {"stable_charges": null, "transition_levels": null, "formation_energy_with_fermi_level_at_valence_band_top_eV": null, "formation_energy_with_fermi_level_in_mid_gap_eV": null}, "ground_state": {"method": "r²SCAN+rVV10", "program": "our DFT code", "energy_above_hull_meV_per_atom": 15, "magnetic_order": "none"}, "notes_on_the_results": {"notes": ["The band edges are HSE06's, by our DFT code, 1.2 eV apart. Aligned by the mean electrostatic potential, HSE06's valence-band top lies 0.17 eV below r²SCAN+rVV10's, and its conduction-band bottom 0.13 eV above r²SCAN+rVV10's, whose gap is 0.94 eV with the supercell's settings. These values leave out spin–orbit coupling, which narrows the ground state's gap by 0.46 eV. Unless it is said below, a deep level stays put while those edges move, so its depth changes by that edge's shift.", "The defect's levels aren't settled, since at a charge of +2 the whole cell rearranged. Started from the same rearrangement, the perfect supercell gains nothing that matters in PBEsol, so the rearrangement is the defect's own, and reaches too far for this cell.", "The study goes on without counting those runs of the defect, so none of the numbers below is settled. That leaves no calculated state at a charge of +2, though one there may be stable. It may lie far lower, so any formation energy below may be far too high, and any charge beyond those that were calculated is a guess. The states that are counted give no level in the gap.", "At a charge of 0, its nearest Se (at first 2.36 Å away) moves about 0.3 Å inwards.", "Formation energy, not settled: 0.54 eV with the Fermi level in mid-gap (0.54 eV at the valence-band top and 0.54 eV at the conduction-band bottom), under the conditions of growth that favour the defect most, with a chemical potential, counted from the element at 0 K, of 0.00 eV for Se, in equilibrium with solid Bi₂Se₃ from the Materials Project. These energies put the crystal 15 meV per atom above its competing phases of other formulas, which is within the functional's error, so it is taken as level with them, which narrows the chemical potentials' range or fixes them.", "At a charge of +2 at least one starting structure didn't settle, or rearranged the whole cell, and is left out.", "These further numbers aren't settled. A state at a charge of +2 isn't counted, since the whole cell rearranged. If it is counted, then by r²SCAN+rVV10's own states, at +2 and 0, (+2/0) lies 0.11 eV above the valence-band top."]}, "run_times": {"this_property": ["Our DFT code, r²SCAN single point, 2 runs (12 atoms): 12 s (36 k-points) and 25 s (120 k-points) on 4 vCPUs (AMD EPYC).", "Our DFT code, r²SCAN single point with band energies (12 atoms, 36 k-points, bands at 74 k-points): 11 s on 16 vCPUs (AMD EPYC).", "Our DFT code, r²SCAN single point with band energies, 5 runs (12 atoms): from 16 s (36 k-points, bands at 15 k-points) to 22 s (36 k-points, bands at 45 k-points) on 4 vCPUs (AMD EPYC), summing to 88 s.", "Our DFT code, HSE06 single point with band energies (12 atoms, 54 k-points, bands at 4 k-points): 4.3 min on 16 vCPUs (AMD EPYC).", "Our DFT code, r²SCAN DFPT Γ-point phonons, permittivity and Born charges with their ground state (12 atoms, 81 k-points, 375-point k-mesh for the density and further k-points of its own for the field's response): 5.1 min on 16 vCPUs (AMD EPYC).", "pydefect, finite-size charge corrections, 11 runs: 2 to 3 s each on 4 vCPUs (AMD EPYC), summing to 30 s.", "Its runs, timed or not, include those on the perfect crystal, and any on an element, but not those behind its hull of competing phases."]}}